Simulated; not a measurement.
{"formula": "CdFeF5", "space_group": "C2/c", "property": "relaxed structure and formation energy", "method": {"name": "r²SCAN+U (U = 2.5 eV on Fe)", "program": "dft", "known_error": "On oxides and halides with a U in our tests, it missed measured formation enthalpies by 0.03 eV per atom and volumes by 1% on average. Its competing phases and elements may have used any of our builds. Put on one zero, their energies agreed within 0.13 meV per atom in nine of ten, but about one magnetic run in fifty ended in another state."}, "notes": ["A learned potential took the relaxation's first steps, and DFT finished it. No distortion of lower symmetry was looked for, except any that an order of spins or orbitals brings, so the crystal may be unstable against one.", "The hull is built from a list of measured and predicted phases of these elements, in the same method. Most of those were relaxed by a learned potential and then loosely by DFT, which in a few left the potential's cell as it was.", "The energies of the metals with a U, and of O₂, F₂ and Cl₂, each have a shift that is fitted to measured formation enthalpies.", "In our tests on fluorides of Cr and Co, the method favoured the metal's higher valence by about 0.2 eV per metal atom, which bears on the energy above the hull.", "A label such as F1 counts that element's sites, in the structure's order.", "The formation energy is relative to hcp Cd, Fe's fitted energy and F₂'s fitted energy.", "Our list of phases has no other structure of this formula, so none was compared.", "Its gap is called direct or indirect in the zone of the magnetic cell, which is twice as large as the crystal's primitive cell and folds its bands.", "In our tests on five chlorides and bromides, the gap in r²SCAN with a U was up to 1.5 eV too narrow. We have tested no fluoride, whose gap may be several eV too narrow.", "r²SCAN+U can choose the wrong magnetic order, or give one to a crystal that really has none."], "structure": {"cell": {"a": 8.922, "b": 6.45, "c": 7.613, "beta": 115.28}, "sites": [["Cd", "4e", 0, 0.4572, 0.25], ["Fe", "4a", 0, 0, 0], ["F", "4e", 0, 0.076, 0.25], ["F", "8f", 0.0195, 0.2971, 0.9745], ["F", "8f", 0.2333, 0.0318, 0.6226]], "relaxed_in": "r²SCAN+U (U = 2.5 eV on Fe)", "before_relaxation": {"source": "a guess, made by putting other elements into another crystal's structure, and relaxing or resizing it with learned potentials", "space_group": "C2/c", "cell": {"a": 8.939, "b": 6.453, "c": 7.633, "beta": 115.53}, "sites": [["Cd", "4e", 0, 0.4551, 0.25], ["Fe", "4a", 0, 0, 0], ["F", "4e", 0, 0.0787, 0.25], ["F", "8f", 0.0126, 0.2969, 0.9705], ["F", "8f", 0.2328, 0.0206, 0.6195]]}}, "values": {"formation_energy_eV_per_atom": -2.55, "energy_above_hull_meV_per_atom": 33, "band_gap_eV": 3.27, "gap_is_direct": true, "least_direct_gap_eV": 3.27, "density_g_per_cm3": 4.41, "volume_Å3_per_atom": 14.15, "magnetic_order": "antiferromagnetic", "kind_of_order_is_decided_in_this_method": true, "net_moment_μB_per_formula_unit": 0.0, "dimensions_of_bonding": 3, "is_polar": false, "nearest_neighbours_Å": {"Fe–F": 1.89, "Cd–F": 2.15}, "neighbours": {"Cd": "7 F at 2.15 to 2.46 Å [distorted CdF₇ pentagonal bipyramid]", "Fe": "6 F (2 at 1.89, 2 at 1.94 and 2 at 1.97 Å) [FeF₆ octahedron, angles 84 to 96°]", "F1": "2 Fe at 1.97 Å (151° apart) and 1 Cd at 2.46 Å", "F2": "1 Fe at 1.94 Å and 2 Cd at 2.28 and 2.41 Å", "F3": "1 Fe at 1.89 Å and 1 Cd at 2.15 Å (Fe–F–Cd 175°)"}, "shortest_distances_of_other_pairs_Å": {"Cd–Fe": 3.51, "Fe–Fe": 3.81, "Cd–Cd": 3.85}, "lowest_mixture_of_other_formulas": [{"formula": "FeF3", "space_group": "R-3c", "share_of_atoms": 0.571, "formation_energy_eV_per_atom": -2.638, "structure_is_from": "the Materials Project"}, {"formula": "CdF2", "space_group": "Fm-3m", "share_of_atoms": 0.429, "formation_energy_eV_per_atom": -2.509, "structure_is_from": "the Materials Project"}], "energy_above_that_mixture_meV_per_atom": 33}, "notes_on_the_results": {"notes": ["Through its 7 F, Cd shares edges with 2 Cd and 2 Fe, and corners with 4 Fe. Through its 6 F, Fe shares edges with 2 Cd, and corners with 4 Cd and 2 Fe (Fe–F–Fe 151°).", "The relaxed crystal is itself among the listed phases, one built by analogy.", "Occupations of the d shells' natural orbitals, out of 1 for each spin, with U = 2.5 eV on Fe: Fe, majority 0.99 × 5 and minority 0.21, 0.18, 0.09 × 2, 0.06."]}, "run_times": {"relaxation_and_ground_state": ["The learned potential PET-OMat, first guess at the structure, which DFT may not use (14 atoms): 10 s on 4 vCPUs (Intel Xeon).", "r²SCAN+U single point, 7 runs (14 atoms): from 8 s (48 k-points, light settings) to 20 s (48 k-points, spin-polarised, light settings) on 4 vCPUs (Intel Xeon), summing to 1.8 min.", "r²SCAN+U single point, 8 runs (spin-polarised): from 4 s (28 atoms, 24 k-points, light settings) to 40 s (28 atoms, 120 k-points) on 16 vCPUs, summing to 89 s.", "r²SCAN+U relaxation, 2 runs (spin-polarised): 9 s (14 atoms, 48 k-points, 6 steps) and 18 s (28 atoms, 24 k-points, 5 steps) on 16 vCPUs (Intel Xeon).", "r²SCAN+U single point with band energies, 2 runs (28 atoms, 120 k-points, spin-polarised): 49 s (bands at 109 k-points) and 66 s (bands at 53 k-points) on 16 vCPUs (Intel Xeon).", "Together these used 70 vCPU-minutes."]}}